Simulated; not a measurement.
{"material": "amorphous SiO₂/largely crystalline HfO₂ with an oxide layer of 50% Al and 50% Ce, at 10.9×10¹⁴ cations/cm²", "family": "thinner and thicker dipole layers between amorphous silica and largely crystalline hafnia", "design": {"dopant": "Al", "codopant": "Ce", "share": 50, "cations": 12}, "added_cations_1e14_per_cm2": {"Al": 5.44, "Ce": 5.44}, "method": "Learned potentials made this structure. NEP89 quenched the two films, and PET-MAD relaxed them, and then, with every mass set to 25 u, melted the middle of the stack at 5000 K, held it at 3200 K for 4.5 ps, cooled it to 1400 K in 9 ps and then to 100 K, and relaxed it. r²SCAN at 500 eV (PAW, Γ point, dipole correction) then relaxed it for up to 12 steps, towards 0.12 eV/Å. Atoms tagged 0 stayed where the potentials put them, and those tagged 2 moved as one body. The undoped stacks' and crystalline oxides' values were calculated beforehand in the DFT code, with the same PAW files. A threshold shift is the vacuum step of a blank, which is the same stack with a layer of HfO₂, less this stack's. The blank's layer has as many cations as this one. What HSE06 adds to the blank is taken from a blank with eight. No cell was tested for whether bonds still join the silica to the hafnia.", "check_against_measurements": "At this dose the method failed its check. With La, Al and Y, mean shifts from the blank were 0.37 V off, where predicting no shift gives 0.29, though the three came out in the measured order. From the stack with no layer, which wasn't the check's zero, they were 0.20 V off. The measured values were interpolated or scaled from other doses, and the other elements and quantities are unchecked at this one. Measured with Al alone, in other stacks: +40 mV for each 10¹⁴/cm² (Suarez-Segovia et al., IEEE Electron Device Letters), and +0.12 V for 0.56 nm of its oxide (Zheng et al., IEEE Transactions on Electron Devices, 2022). No measured shift was compared for Ce.", "limits": "There is no silicon channel, gate metal or fixed charge, and the layer was put at the interface by hand. The potentials have no explicit long-range electrostatics. PET-MAD's energies favour large dipoles more than r²SCAN's do, so it probably exaggerates differences between layers. The slab's free faces can set its gap. The melt's height is fixed by an assumed volume for each oxide, which the added thickness mostly repeats.", "note": "This is one small glass. Its step scatters from glass to glass by 0.6 to 1.2 V, depending on the layer, so only the mean of many is a prediction. A state's shares are as the DFT code divides it among the atoms, and another division would give other shares.", "zero_of_the_shifts": "The blank only adds HfO₂ to HfO₂, which should shift nothing, yet its vacuum step lies 0.41 ± 0.05 V from that of the stack with no layer, for an unknown cause. So the zero of these shifts is unsure by about that much, and those from the blank were mostly more negative than the measured ones.", "threshold_shift_of_all_cells_V": {"mean": -0.475, "standard_error": 0.065, "cells": 122, "mean_from_the_stack_with_no_layer": -0.058}, "r2SCAN": {"vacuum_step_hafnia_less_silica_eV": 0.509, "slab_gap_eV": 1.113, "highest_filled_state_shares": {"O": 0.95, "Si": 0.0, "Hf": 0.05, "Ce": 0.0, "Al": 0.0}, "lowest_empty_state_shares": {"O": 0.03, "Si": 0.0, "Hf": 0.0, "Ce": 0.97, "Al": 0.0}, "threshold_shift_V": -2.058, "largest_force_left_eV_per_angstrom": 0.113, "dopants": {"Al": {"effective_coordination_number": 4.42, "oxygen_bond_angstrom": 1.807, "share_of_its_oxygens_on_Si": 0.27, "share_of_its_oxygens_on_Hf": 0.59}, "Ce": {"effective_coordination_number": 4.32, "oxygen_bond_angstrom": 2.202, "share_of_its_oxygens_on_Si": 0.24, "share_of_its_oxygens_on_Hf": 0.64}}, "Si_O_Si_bridges": 41, "oxygens_on_one_Si": 13, "O_O_bonds": 0}, "structure_from_the_learned_potentials": {"cell_angstrom": [10.5, 10.5, 30.0], "elements": "O Si O Si O O O Si O O Si Si O O Si Si O Si O Si O O O O O O Si O O Si Si O Si O O O O O O O O O Si O Si Si Si Si O O O O O O O O Si Si O O O O Si Si O O Si O O O O Si O O Hf O Hf O O O O O O O Hf Hf O Hf O O O O O O O O O O O Hf O Hf O O O Hf Hf O Hf O Hf O O O O Hf O O O O O Hf Hf Hf O Hf O Hf O O O O O Hf Hf O Hf Hf Hf O Hf O Hf O Ce O O Ce Al O Al O Al Ce O Ce O O O Al O O O O O Ce O O Al O O O O O O Ce Al", "tags": "100110101110011100010110001110011100100000011001011110001000101100111110121121111111111222122111222222212111222122212121222111112221211222211122111111111111111111111111111111111", "positions_angstrom": [[4.562, 3.488, 11.225], [8.084, 5.656, 6.448], [2.458, 1.23, 7.645], [8.972, 3.828, 11.551], [4.335, 6.304, 9.786], [4.621, 7.228, 5.354], [2.442, 3.068, 9.697], [8.967, 0.831, 7.033], [5.882, 6.183, 12.192], [4.256, 1.797, 14.309], [2.927, 3.323, 11.254], [7.81, 8.662, 6.65], [7.625, 8.585, 8.283], [8.364, 6.927, 10.4], [4.912, 7.017, 11.178], [6.15, 8.788, 8.952], [8.011, 5.58, 8.077], [2.859, 3.557, 5.616], [8.404, 7.239, 6.122], [8.798, 8.24, 11.26], [5.014, 1.647, 7.091], [9.765, 6.858, 14.584], [0.81, 0.521, 10.52], [6.356, 9.006, 6.018], [0.539, 3.223, 7.813], [4.599, 8.04, 7.817], [6.001, 2.765, 11.084], [9.368, 4.499, 10.111], [4.797, 5.781, 14.709], [5.016, 5.669, 5.768], [3.93, 6.607, 8.243], [5.987, 1.585, 12.181], [1.214, 7.397, 9.074], [2.38, 4.736, 11.843], [9.648, 1.973, 6.084], [4.716, 5.544, 7.345], [9.203, 9.424, 10.248], [10.43, 6.488, 8.801], [6.643, 5.344, 5.684], [5.637, 10.237, 8.607], [2.336, 6.854, 8.001], [2.965, 3.714, 7.227], [6.07, 1.26, 8.238], [7.334, 3.629, 11.399], [5.762, 1.418, 13.773], [10.417, 3.417, 6.294], [4.815, 8.59, 6.288], [6.995, 9.117, 13.697], [9.85, 0.458, 8.327], [5.807, 8.189, 10.348], [6.314, 7.791, 14.253], [0.988, 6.252, 16.726], [1.672, 7.136, 10.568], [3.967, 4.629, 5.021], [7.546, 1.38, 7.591], [0.984, 8.976, 8.892], [6.084, 6.226, 13.865], [3.644, 0.997, 6.502], [3.87, 9.921, 6.072], [9.304, 4.615, 6.064], [10.074, 7.945, 12.204], [1.226, 3.705, 5.312], [9.034, 5.868, 9.348], [9.092, 5.383, 14.234], [8.76, 9.914, 6.245], [3.258, 1.998, 5.256], [10.498, 10.117, 9.533], [4.645, 1.316, 17.074], [6.039, 2.138, 9.572], [9.8, 2.505, 11.854], [8.315, 9.488, 14.559], [2.073, 2.758, 8.179], [1.424, 2.387, 21.294], [3.178, 9.108, 23.158], [8.255, 3.964, 19.475], [4.623, 3.983, 17.174], [1.425, 7.994, 23.443], [5.277, 7.306, 17.228], [1.558, 7.728, 21.347], [3.153, 5.193, 18.927], [1.849, 10.202, 18.02], [1.714, 8.318, 13.921], [4.884, 5.19, 20.877], [6.831, 9.712, 17.009], [8.832, 8.978, 19.739], [3.282, 6.514, 20.721], [4.964, 7.673, 21.335], [10.176, 0.081, 24.546], [8.425, 4.178, 24.972], [4.924, 4.178, 24.979], [3.198, 7.88, 19.151], [8.427, 1.372, 24.921], [1.428, 9.432, 24.97], [8.972, 0.946, 16.155], [2.517, 4.45, 15.346], [1.434, 3.314, 17.317], [10.175, 9.108, 23.157], [8.424, 9.43, 24.972], [4.925, 6.621, 24.922], [3.177, 5.328, 24.548], [10.173, 1.331, 22.961], [3.178, 0.077, 24.549], [1.422, 6.622, 24.915], [8.38, 2.633, 21.179], [1.422, 1.374, 24.918], [10.023, 1.313, 20.9], [1.686, 9.102, 19.763], [6.783, 2.171, 14.729], [6.676, 0.079, 24.548], [3.178, 3.858, 23.157], [8.424, 2.743, 23.446], [8.484, 7.801, 21.386], [6.672, 3.859, 23.159], [3.177, 1.331, 22.966], [4.926, 9.429, 24.975], [4.82, 3.907, 19.304], [6.67, 6.582, 22.966], [2.06, 1.231, 15.655], [6.673, 9.11, 23.156], [4.828, 2.327, 21.333], [10.175, 6.58, 22.962], [8.424, 7.994, 23.446], [6.674, 5.327, 24.55], [1.463, 3.754, 19.432], [5.581, 10.461, 19.642], [10.31, 9.062, 13.895], [6.653, 5.146, 19.147], [6.641, 6.536, 20.77], [1.428, 4.18, 24.972], [3.177, 6.581, 22.964], [4.929, 1.372, 24.924], [3.605, 9.258, 15.896], [8.427, 6.619, 24.916], [6.531, 1.25, 20.777], [3.412, 2.703, 16.023], [10.177, 3.856, 23.157], [4.926, 7.991, 23.447], [1.427, 2.742, 23.445], [10.176, 5.328, 24.545], [10.371, 7.675, 19.364], [10.265, 6.269, 20.813], [8.216, 0.152, 20.728], [4.925, 2.741, 23.449], [6.674, 1.333, 22.964], [0.388, 0.988, 17.208], [5.827, 10.257, 13.838], [6.532, 2.555, 19.235], [3.734, 6.086, 16.645], [8.618, 9.632, 16.449], [0.08, 9.989, 20.589], [6.875, 7.957, 17.486], [7.601, 8.84, 12.199], [0.69, 1.441, 11.982], [7.097, 1.913, 16.851], [8.385, 5.369, 21.002], [4.356, 9.93, 18.048], [0.614, 0.247, 13.316], [7.453, 5.443, 14.32], [9.903, 4.397, 15.228], [0.897, 4.582, 16.138], [1.548, 5.209, 20.915], [8.506, 7.716, 16.865], [10.473, 2.169, 19.175], [2.307, 2.136, 12.143], [7.13, 7.889, 19.237], [1.834, 6.612, 12.538], [9.331, 10.051, 18.119], [10.446, 9.075, 15.942], [3.134, 1.592, 21.028], [3.775, 7.65, 12.098], [3.2, 2.617, 19.477], [9.369, 4.973, 12.669], [10.138, 4.794, 19.292], [2.926, 10.464, 20.44], [8.337, 3.324, 17.525], [2.976, 10.2, 14.327], [10.164, 7.324, 16.323]]}, "structure_after_r2SCAN": {"cell_angstrom": [10.5, 10.5, 30.0], "elements": "O Si O Si O O O Si O O Si Si O O Si Si O Si O Si O O O O O O Si O O Si Si O Si O O O O O O O O O Si O Si Si Si Si O O O O O O O O Si Si O O O O Si Si O O Si O O O O Si O O Hf O Hf O O O O O O O Hf Hf O Hf O O O O O O O O O O O Hf O Hf O O O Hf Hf O Hf O Hf O O O O Hf O O O O O Hf Hf Hf O Hf O Hf O O O O O Hf Hf O Hf Hf Hf O Hf O Hf O Ce O O Ce Al O Al O Al Ce O Ce O O O Al O O O O O Ce O O Al O O O O O O Ce Al", "tags": "100110101110011100010110001110011100100000011001011110001000101100111110121121111111111222122111222222212111222122212121222111112221211222211122111111111111111111111111111111111", "positions_angstrom": [[4.584, 3.436, 11.247], [8.084, 5.656, 6.448], [2.458, 1.23, 7.645], [8.995, 3.755, 11.494], [4.34, 6.271, 9.771], [4.621, 7.228, 5.354], [2.471, 3.042, 9.688], [8.967, 0.831, 7.033], [5.92, 6.085, 12.109], [4.286, 1.668, 14.222], [2.954, 3.264, 11.249], [7.81, 8.662, 6.65], [7.625, 8.585, 8.283], [8.361, 6.882, 10.382], [4.927, 6.962, 11.163], [6.149, 8.789, 8.958], [8.011, 5.58, 8.077], [2.859, 3.557, 5.616], [8.404, 7.239, 6.122], [8.804, 8.198, 11.229], [5.014, 1.647, 7.091], [9.86, 6.721, 14.499], [0.831, 0.497, 10.505], [6.356, 9.006, 6.018], [0.539, 3.223, 7.813], [4.599, 8.04, 7.817], [6.018, 2.708, 11.084], [9.354, 4.432, 10.045], [4.85, 5.597, 14.605], [5.016, 5.669, 5.768], [3.93, 6.607, 8.243], [5.99, 1.461, 12.105], [1.218, 7.396, 9.079], [2.396, 4.675, 11.81], [9.648, 1.973, 6.084], [4.716, 5.544, 7.345], [9.206, 9.394, 10.228], [10.43, 6.488, 8.801], [6.643, 5.344, 5.684], [5.637, 10.237, 8.607], [2.336, 6.854, 8.001], [2.965, 3.714, 7.227], [6.07, 1.26, 8.238], [7.358, 3.549, 11.41], [5.788, 1.293, 13.702], [10.417, 3.417, 6.294], [4.815, 8.59, 6.288], [7.006, 8.986, 13.639], [9.85, 0.458, 8.327], [5.782, 8.17, 10.335], [6.323, 7.655, 14.171], [1.05, 6.074, 16.611], [1.704, 7.119, 10.555], [3.967, 4.629, 5.021], [7.546, 1.38, 7.591], [0.984, 8.976, 8.892], [6.127, 6.086, 13.783], [3.644, 0.997, 6.502], [3.87, 9.921, 6.072], [9.304, 4.615, 6.064], [10.074, 7.9, 12.171], [1.226, 3.705, 5.312], [9.044, 5.836, 9.337], [9.158, 5.268, 14.146], [8.76, 9.914, 6.245], [3.258, 1.998, 5.256], [10.496, 10.106, 9.528], [4.706, 1.104, 16.935], [6.041, 2.154, 9.55], [9.822, 2.435, 11.798], [8.343, 9.314, 14.478], [2.073, 2.758, 8.179], [1.498, 2.195, 21.138], [3.242, 8.924, 23.012], [8.328, 3.792, 19.337], [4.675, 3.79, 17.066], [1.49, 7.809, 23.297], [5.359, 7.077, 17.136], [1.618, 7.539, 21.185], [3.231, 5.008, 18.814], [1.862, 9.99, 17.881], [1.737, 8.232, 13.868], [4.94, 4.988, 20.768], [6.866, 9.49, 16.869], [8.868, 8.812, 19.641], [3.349, 6.33, 20.594], [5.022, 7.484, 21.167], [10.241, -0.104, 24.4], [8.489, 3.994, 24.826], [4.988, 3.993, 24.833], [3.248, 7.7, 18.985], [8.492, 1.188, 24.775], [1.492, 9.248, 24.824], [9.019, 0.743, 16.004], [2.578, 4.279, 15.244], [1.497, 3.124, 17.18], [10.24, 8.924, 23.011], [8.489, 9.246, 24.826], [4.99, 6.437, 24.776], [3.242, 5.144, 24.402], [10.237, 1.147, 22.815], [3.242, -0.107, 24.403], [1.487, 6.438, 24.769], [8.436, 2.455, 21.029], [1.486, 1.189, 24.772], [10.077, 1.138, 20.781], [1.72, 8.901, 19.618], [6.833, 2.024, 14.639], [6.74, -0.106, 24.402], [3.243, 3.674, 23.011], [8.488, 2.558, 23.3], [8.57, 7.598, 21.237], [6.736, 3.675, 23.012], [3.242, 1.147, 22.82], [4.991, 9.245, 24.829], [4.892, 3.695, 19.221], [6.735, 6.398, 22.82], [2.149, 0.994, 15.584], [6.738, 8.926, 23.01], [4.884, 2.152, 21.156], [10.24, 6.396, 22.816], [8.489, 7.809, 23.3], [6.739, 5.143, 24.404], [1.519, 3.573, 19.33], [5.715, 10.316, 19.488], [10.339, 8.998, 13.857], [6.702, 4.955, 19.016], [6.696, 6.341, 20.637], [1.493, 3.996, 24.826], [3.241, 6.397, 22.818], [4.994, 1.188, 24.778], [3.68, 8.974, 15.842], [8.491, 6.435, 24.77], [6.623, 1.095, 20.662], [3.445, 2.524, 15.969], [10.241, 3.672, 23.011], [4.99, 7.807, 23.301], [1.492, 2.558, 23.298], [10.241, 5.144, 24.399], [10.422, 7.52, 19.199], [10.324, 6.102, 20.668], [8.286, -0.034, 20.657], [4.989, 2.557, 23.303], [6.739, 1.149, 22.818], [0.392, 0.83, 17.123], [5.841, 10.129, 13.785], [6.617, 2.38, 19.096], [3.792, 5.888, 16.587], [8.646, 9.447, 16.363], [0.145, 9.83, 20.433], [6.933, 7.754, 17.38], [7.572, 8.779, 12.122], [0.712, 1.384, 11.986], [7.145, 1.696, 16.769], [8.457, 5.178, 20.851], [4.384, 9.727, 17.997], [0.625, 0.183, 13.295], [7.521, 5.336, 14.22], [9.977, 4.242, 15.092], [0.96, 4.408, 16.025], [1.606, 5.017, 20.789], [8.562, 7.52, 16.762], [10.499, 2.022, 19.053], [2.323, 2.084, 12.125], [7.177, 7.715, 19.122], [1.831, 6.531, 12.526], [9.296, 9.927, 18.021], [10.482, 8.917, 15.887], [3.194, 1.393, 20.877], [3.802, 7.564, 12.118], [3.249, 2.412, 19.309], [9.439, 4.913, 12.572], [10.214, 4.639, 19.137], [3.021, 10.268, 20.244], [8.408, 3.124, 17.384], [3.096, 10.018, 14.317], [10.227, 7.158, 16.253]]}, "run_times": ["melt and quench of 2 cells with the learned potential PET-MAD, 64 runs (177 atoms): 2,208 to 4,843 s each on 4 vCPUs (AMD EPYC, Intel Xeon).", "r²SCAN relaxation, 127 runs (177 atoms): 506 to 12,526 s each on 16 vCPUs (AMD EPYC, Intel Xeon).", "HSE06 single point, 4 runs (177 atoms): 598 to 713 s each on 16 vCPUs (AMD EPYC).", "r²SCAN relaxation, with no result as it passed its time limit: 21,604 s on 16 vCPUs (AMD EPYC)."]}